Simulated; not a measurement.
{"formula": "Y3RuIr2", "space_group": "P-3m1", "property": "electric field gradients and quadrupole couplings", "method": {"name": "r²SCAN", "program": "dft", "known_error": "These runs use's own PAW data, which differ from the ground state's."}, "notes": ["The gradients are for atoms at rest. Vzz is the tensor's principal value of largest size. A coupling is the size of eQVzz/h, for the isotope's tabulated quadrupole moment Q (Stone, IAEA, INDC(NDS)-0833, 2021). A site's number counts its element's sites in the structure's order.", "Spin–orbit coupling is left out, which can move the gradients at and beside Ir. In our tests it moved some heavy elements' by next to nothing, and Bi's in Bi₂Se₃ by over half."], "caution": "Some of these results are doubtful; see the notes after them.", "structure": {"cell": {"a": 4.816, "c": 5.901}, "sites": [["Y", "1a", 0, 0, 0], ["Y", "2d", "1/3", "2/3", 0.3337], ["Ru", "1b", 0, 0, 0.5], ["Ir", "2d", "1/3", "2/3", 0.8302]], "relaxed_in": "r²SCAN", "starting_structure": "a guess, made by putting other elements into another crystal's structure, and relaxing or resizing it with learned potentials"}, "values": {"sites": {"Y1": {"Vzz_1e21_V_per_m2": 1.62, "asymmetry": 0.0}, "Y2": {"Vzz_1e21_V_per_m2": -0.85, "asymmetry": 0.0}, "Ru": {"Vzz_1e21_V_per_m2": -0.07, "asymmetry": 0.0, "isotope": "101Ru", "quadrupole_coupling_size_MHz": 0.731, "highest_NQR_line_MHz": 0.219}, "Ir": {"Vzz_1e21_V_per_m2": 0.04}}}, "ground_state": {"method": "r²SCAN", "program": "dft", "energy_above_hull_meV_per_atom": 21, "magnetic_order": "none"}, "notes_on_the_results": {"notes": ["At Ir, a coarser mesh of k-points changes the gradient by 84%.", "By Löwdin's projections in the DFT code, Ir's d orbitals hold 8.12 electrons, and dxy + dx²−y² − (dxz + dyz)/2 − dz² is 0.00, with z along the axis of Vzz. These counts move charge from anions to cations, so they compare only between sites with like neighbours, and to about 0.03 electron. A positive imbalance makes Vzz more positive, but uneven p orbitals, which aren't counted, often outweigh it.", "The gradient at Ir is less sure than the known error says.", "At Y1, Y2 and Ru, a coarser mesh of k-points may change the gradient by up to a quarter, or by 0.04 × 10²¹ V/m² where it is small.", "At Ir the asymmetry comes out as 0.00, with Vzz along c (towards a neighbouring Y), and 191Ir's coupling and highest NQR line as 0.766 and 0.383 MHz. Only Vzz is given as a value, and it shows only that the gradient is near zero, since in a metal so small a one may be mostly the k-mesh's noise."]}, "run_times": {"this_property": ["r²SCAN single point with electric field gradients (6 atoms, 3,888 k-points): 88 s on 4 vCPUs (Intel Xeon).", "r²SCAN single point with electric field gradients on a coarser k-mesh as a check (6 atoms, 1,764 k-points): 30 s on 4 vCPUs (Intel Xeon).", "r²SCAN single point (6 atoms, 900 k-points): 10 s on 4 vCPUs (AMD EPYC).", "Together these used 8.5 vCPU-minutes."]}}